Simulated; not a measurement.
{"formula": "Na2GaCrO4", "space_group": "P2/m", "property": "magnetic ground state among collinear orders", "method": {"name": "r²SCAN+U (U = 1 eV on Cr)", "program": "dft", "known_error": "On oxides and halides with a U in our tests, it told rightly whether a magnet has a net moment or is an antiferromagnet in 158 of 184, missed measured ordered moments by 0.3 μB on average, and gave an order to 10 of 11 that really have none. Its competing phases and elements may have used any of our builds. Put on one zero, their energies agreed within 0.13 meV per atom in nine of ten, but about one magnetic run in fifty ended in another state."}, "notes": ["The moments are spins alone, and a site's is that within a sphere whose radius is about 0.4 of its atom's shortest bond.", "In our tests on oxides, the gap in r²SCAN with a U missed measured ones by 0.5 eV on average, and was about as often too wide as too narrow."], "caution": "Some of these results are doubtful; see the notes after them.", "values": {"magnetic_order": "antiferromagnetic", "kind_of_order_is_decided_in_this_method": true, "net_moment_μB_per_formula_unit": 0.0, "site_moments_μB": {"Cr": [2.46, -2.46]}, "list_of_orders": [{"order": "spins opposed in half of the Cr–Cr pairs at 2.99 Å, all at 5.17 Å and none at 5.57 Å", "energy_meV_per_magnetic_atom": -6.0}, {"order": "the ground state's order (spins opposed in all of the Cr–Cr pairs at 2.99 Å, all at 5.17 Å and none at 5.57 Å)", "energy_meV_per_magnetic_atom": -5.9}, {"order": "spins opposed in all of the Cr–Cr pairs at 2.99 Å, half at 5.17 Å and half at 5.57 Å", "energy_meV_per_magnetic_atom": -5.8}, {"order": "spins opposed in all of the Cr–Cr pairs at 2.99 Å, half at 5.17 Å and none at 5.57 Å", "energy_meV_per_magnetic_atom": -5.8}, {"order": "parallel spins", "energy_meV_per_magnetic_atom": 0}]}, "structure": {"cell": {"a": 5.177, "b": 2.974, "c": 5.572, "beta": 107.95}, "sites": [["Na", "1a", 0, 0, 0], ["Na", "1e", 0.5, 0.5, 0], ["Ga", "1f", 0, 0.5, 0.5], ["Cr", "1g", 0.5, 0, 0.5], ["O", "2m", 0.2323, 0, 0.6982], ["O", "2n", 0.2661, 0.5, 0.3015]], "relaxed_in": "r²SCAN+U (U = 1 eV on Cr)", "starting_structure": "a calculated one from the Alexandria database"}, "ground_state": {"method": "r²SCAN+U", "program": "dft", "energy_above_hull_meV_per_atom": 10}, "notes_on_the_results": {"notes": ["By their coarse meshes of k-points, the list's energies can be several meV off.", "Spins are opposed in all of the Cr–Cr pairs at 2.97 Å. The spins form alternating (110) layers, 2.5 Å apart.", "This is the lowest state found from 13 collinear starts. The list's distances and energies, per Cr, are from rougher runs with fewer k-points, on the structure relaxed from parallel spins. With the two compared states relaxed and with the full k-points, this state lies 7.6 meV per Cr below parallel spins. The order that is lowest in the list ends 0.1 meV per Cr above this one. The list leaves out further states, from −5.8 up."]}}